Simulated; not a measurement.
{"formula": "Mg8In2Bi", "space_group": "C2/m", "property": "plasma frequency and Fermi velocity", "method": {"name": "r²SCAN", "program": "The DFT code and BoltzTraP2 26.3.1", "known_error": "In our tests on 28 metals, its plasma frequencies missed the measured ones by 13% in the median and were mostly too high, most of all in the magnets Fe and FeSn, at 1.7 and 2.6 times the measured."}, "notes": ["BoltzTraP2 interpolated the bands from 5122 irreducible k-points. The sums over the Fermi surface are at 300 K, without spin–orbit coupling. The plasma frequency is Drude's, unscreened. All electrons are taken to have one mean free path λ, which isn't calculated. Correlations that make electrons heavier are left out."], "structure": {"cell": {"a": 16.336, "b": 4.505, "c": 7.201, "beta": 105.75}, "sites": [["Mg", "4i", 0.0947, 0, 0.4626], ["Mg", "4i", 0.183, 0, 0.9148], ["Mg", "4i", 0.3563, 0, 0.8003], ["Mg", "4i", 0.4542, 0, 0.2787], ["In", "4i", 0.2763, 0, 0.3498], ["Bi", "2a", 0, 0, 0]], "relaxed_in": "r²SCAN", "starting_structure": "a calculated one from the Alexandria database"}, "values": {"plasma_frequency_eV": 6.05, "rms_fermi_velocity_1e5_m_per_s": 8.87, "resistivity_times_mean_free_path_1e-16_ohm_m2": 12.6, "lowest_plasma_frequency_eV": 5.8, "highest_plasma_frequency_eV": 6.2, "resistivity_times_mean_free_path_along_best_axis_1e-16_ohm_m2": 12.0, "resistivity_times_mean_free_path_along_worst_axis_1e-16_ohm_m2": 13.4}, "ground_state": {"method": "r²SCAN", "program": "dft", "energy_above_hull_meV_per_atom": 69, "magnetic_order": "none"}, "notes_on_the_results": {"notes": ["The plasma frequency is 6.20 eV along b, 6.15 at 25° from c and 5.80 at 15° from [101], with a root mean square of 6.05. On their own k-mesh, these sums have 0.41 states per eV and atom at the Fermi level.", "The resistivity times λ is 12.0 × 10⁻¹⁶ Ω m² along b, 12.5 at 12° from c and 13.4 at 12° from the normal to the bc plane, with a harmonic mean of 12.6."]}, "run_times": {"this_property": ["r²SCAN single point with band energies, 11 runs (11 atoms, 200 k-points): from 6 s (bands at 95 k-points) to 49 s (bands at 1,708 k-points) on 16 vCPUs (AMD EPYC), summing to 4.7 min.", "BoltzTraP2, band interpolation and Boltzmann transport, 4 runs (11 atoms): from 8 s (7 bands, 95 irreducible k-points) to 25 s (8 bands, 1,690 irreducible k-points) on 4 vCPUs (AMD EPYC), summing to 58 s.", "BoltzTraP2, band interpolation and Boltzmann transport (11 atoms, 8 bands, 5,122 irreducible k-points): 54 s on 32 vCPUs (AMD EPYC).", "Together these used 1.8 vCPU-hours."]}}